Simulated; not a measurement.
{"formula": "ScMg4In5", "space_group": "P4/mmm", "property": "Bader charges", "method": {"name": "r²SCAN, with Bader's analysis of the density", "program": "our DFT code", "known_error": "In our tests on over 100 crystals, our DFT code's and VASP's mean charges of an element differed by 0.01 e in the median, and by about 0.3 e at most, in perchlorates, where our DFT code's match a calculation with all the electrons."}, "notes": ["Sites are numbered by element in the order of the structure's list, and are given only where an element's atoms differ by 0.05 e or more.", "A Bader charge is not an oxidation state: in a salt it's usually smaller, and in an alloy it also counts how the atoms share the space.", "Our own script averages the atoms' charges, and gives any maximum of the density on a bond between two like atoms of a non-metal or metalloid to those atoms.", "Electrons between the atoms, as in an electride, count as an atom's unless the density has a maximum there.", "The remaining notes are on the crystal's structure and ground state.", "r²SCAN can give a metal moments that are too large, or that the real one lacks, and can choose the wrong order."], "structure": {"cell": {"a": 3.23, "c": 21.636}, "sites": [["Sc", "1a", 0, 0, 0], ["Mg", "2g", 0, 0, 0.1981], ["Mg", "2g", 0, 0, 0.3997], ["In", "1d", 0.5, 0.5, 0.5], ["In", "2h", 0.5, 0.5, 0.0994], ["In", "2h", 0.5, 0.5, 0.2987]], "relaxed_in": "r²SCAN", "starting_structure": "a calculated one from the Alexandria database"}, "values": {"mean_charges_e": {"Sc": 1.23, "Mg": 1.44, "In": -1.4}, "charges_of_unlike_sites_e": {"Mg1": 1.47, "Mg2": 1.41}, "mean_basin_volumes_Å3": {"Sc": 14.1, "Mg": 8.0, "In": 35.9}}, "ground_state": {"method": "r²SCAN", "program": "our DFT code", "energy_above_hull_meV_per_atom": 47, "magnetic_order": "antiferromagnetic"}, "run_times": {"this_property": ["Our DFT code, r²SCAN single point with Bader charges (20 atoms, 242 k-points, spin-polarised): 51 s on 16 vCPUs (AMD EPYC)."]}}